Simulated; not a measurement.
{"formula": "Ba2Ga7Si", "space_group": "P-4m2", "property": "optical response and colour of a metal", "method": {"name": "r²SCAN", "program": "dft", "known_error": "In our tests on 21 metals, its reflectance near 633 nm missed the measured one by 4 percentage points in the median, but by 19 to 28 in copper, TiN and AuAl₂, and in an earlier test by 38 in VN."}, "notes": ["The spectrum is that of independent particles, without local fields or spin–orbit coupling. The free electrons' damping isn't calculated, but taken as 0.1 eV. The transitions between bands are smeared by 0.1 eV, and their lifetimes, which would smooth peaks and dips, are left out.", "A reflectance is a flat surface's at normal incidence, and the colour is that of its mirror reflection in daylight. They and ε are means over polarisations. The film is free-standing and has that mean ε, and the sunlight is AM1.5G. The sphere is far smaller than the wavelength, and a value for a range is a mean over photon energy. The dip is the lowest clear local minimum from 390 to 750 nm, and its place is only rough.", "The lowest plasmon is taken as the first energy at which ε₁ rises through zero with an ε₂ under 2, or under 5 if that zero is sharp. The strongest peak of energy loss can lie far higher. Over 8 eV ε₁ often grazes zero, so the plasmon can be many eV wide, and another zero could have counted. Its energy hasn't been tested against measurement."], "values": {"unscreened_plasma_energy_of_free_electrons_eV": 4.92, "least_unscreened_plasma_energy_over_polarisations_eV": 1.79, "polarisation_of_plasmon_and_onset": "across c", "lowest_plasmon_eV": 12.14, "interband_onset_eV": null, "reflectance_percent": {"450 nm": 62, "550 nm": 59, "633 nm": 59, "650 nm": 59}, "permittivity_at_633_nm": {"ε1": -0.2, "ε2": 26}, "dip_in_reflectance": {"wavelength_nm": 520, "reflectance_percent": 58}, "interband_ε2": {"0.5 eV": 47, "0.75 eV": 27, "1 eV": 25, "1.25 eV": 27, "1.5 eV": 30, "2 eV": 26, "3 eV": 18, "5 eV": 5.7}, "plasmonic_quality_−ε1/ε2_at_633_nm": 0.01, "colour_CIELAB": {"L*": 81, "a*": 1, "b*": -3, "C*": 3}, "sunlight_absorbed_by_an_opaque_piece_percent": 38, "daylight_through_a_10_nm_film_percent": 17, "width_of_hyperbolic_range_eV": 0.0, "absorption_of_a_small_sphere_in_water_um2_per_um3": {"400 to 700 nm": 11, "700 to 1350 nm": 4.0}, "mean_interband_ε2_from_800_to_2500_nm": 29}, "structure": {"cell": {"a": 4.58, "c": 10.582}, "sites": [["Ba", "2g", 0, 0.5, 0.252], ["Ga", "1a", 0, 0, 0], ["Ga", "1b", 0.5, 0.5, 0], ["Ga", "1c", 0.5, 0.5, 0.5], ["Ga", "2g", 0, 0.5, 0.6238], ["Ga", "2g", 0, 0.5, 0.8711], ["Si", "1d", 0, 0, 0.5]], "relaxed_in": "r²SCAN", "starting_structure": "a calculated one from the Alexandria database"}, "ground_state": {"method": "r²SCAN", "program": "dft", "energy_above_hull_meV_per_atom": 32, "magnetic_order": "none"}, "notes_on_the_results": {"notes": ["The free electrons' plasma energy is 4.92 eV (5.9 across c and 1.8 along c). The plasmon is given for light polarised across c, where the crystal conducts best. With the transitions between bands, the lowest plasmon lies at 12.14 eV, where that polarisation's ε₁ rises through zero and ε₂, with the free electrons' part, is 0.33.", "Up to 8 eV, the mean ε₂ of the transitions between bands has a local peak of 31 at 1.4 eV. For light polarised across c, the ε₂ of the transitions between bands is already over 1 at 0.3 eV, the lowest energy that is looked at, so no onset is given. A clear window, in which it stays under 1 just above the plasmon, is looked for only where the plasmon lies under 5 eV.", "At 633 nm, by axis, ε is −3.5 + 23i across c and 6.4 + 32i along c.", "The absorption of a small sphere of it in water has no strong, clear peak between 0.5 and 5 eV, but rises to 80 μm² per μm³ by 5 eV. The sphere's plasmon needs ε₁ near −3.5 and a small ε₂.", "From 0.61 eV to 2.56 eV, ε₁ is negative for one polarisation and positive for another, and that is the widest of several such stretches. But to count as hyperbolic it has to be larger in size than ε₂ in both, and no such range is 0.05 eV wide. Within that stretch it comes nearest at 0.83 eV, where ε is −31 + 38i across c and 13 + 17i along c."]}, "run_times": {"this_property": ["r²SCAN single point with independent-particle optics (10 atoms, 256 k-points, 128-point k-mesh for the optics, 132 bands, k·p interpolation between the k-points): 1.9 min on 4 vCPUs (Intel Xeon)."]}}